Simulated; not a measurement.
{"formula": "Ca2Co2Ge2C", "space_group": "C2/m", "property": "magnetic ground state among collinear orders", "method": {"name": "r²SCAN", "program": "dft", "known_error": "On metals of V to Ni other than oxides and halides in our tests, it told rightly whether a magnet has a net moment or is an antiferromagnet in 82 of 96, made strong magnets' net moments 14% too large on average, and gave moments to 13 of 22 that have no magnetic order. Its competing phases and elements may have used any of our builds. Put on one zero, their energies agreed within 0.13 meV per atom in nine of ten, but about one magnetic run in fifty ended in another state."}, "notes": ["The moments are spins alone, and a site's is that within a sphere whose radius is about 0.4 of its atom's shortest bond.", "r²SCAN puts the magnetic metals Cr, Fe and Co too low in energy beside many of their compounds, so one that has been made can seem unstable, most of all where that element is among its competing phases.", "Plain r²SCAN's moments in the antiferromagnetic metals that we tested were about right where the measured ones are large, but 1 to 2 μB too high where those are about 2 μB or less. Plain r²SCAN also gives moments, small or large, to many metals that have no magnetic order."], "caution": "Some of these results are doubtful; see the notes after them.", "structure": {"cell": {"a": 10.798, "b": 4.028, "c": 6.963, "beta": 130.09}, "sites": [["Ca", "4i", 0.4401, 0, 0.7052], ["Co", "4i", 0.191, 0, 0.0875], ["Ge", "4i", 0.1655, 0, 0.7237], ["C", "2a", 0, 0, 0]], "relaxed_in": "r²SCAN", "starting_structure": "a calculated one from the Alexandria database"}, "values": {"magnetic_order": "antiferromagnetic", "kind_of_order_is_decided_in_this_method": true, "net_moment_μB_per_formula_unit": 0.0, "site_moments_μB": {"Co": [0.6, -0.6]}, "list_of_orders": [{"order": "the ground state's order (spins opposed in none of the Co–Co pairs at 3.03 Å, all at 3.46 Å and all at 5.29 Å)", "energy_meV_per_magnetic_atom": -6.9}, {"order": "spins opposed in none of the Co–Co pairs at 3.03 Å, all at 3.46 Å and none at 5.29 Å", "energy_meV_per_magnetic_atom": -6.7}, {"order": "parallel spins (0.3 μB on Co)", "energy_meV_per_magnetic_atom": 0}, {"order": "spins opposed in half of the Co–Co pairs at 3.03 Å, all at 3.46 Å and all at 5.29 Å", "energy_meV_per_magnetic_atom": 1.3}]}, "ground_state": {"method": "r²SCAN", "program": "dft", "energy_above_hull_meV_per_atom": 39}, "notes_on_the_results": {"notes": ["By their coarse meshes of k-points, the list's energies can be several meV off.", "Spins are parallel out to 3.03 Å, and opposed in all of the Co–Co pairs at 3.47 Å and in none at 4.03 Å. The spins form alternating (101) layers, 1.8 Å apart.", "This is the lowest state found from 13 collinear starts. The list's distances and energies, per Co, are from rougher runs with fewer k-points, on the structure relaxed from parallel spins. With the two compared states relaxed and with the full k-points, this state lies 6.8 meV per Co below parallel spins. The list leaves out further states, from +4.4 up."]}}